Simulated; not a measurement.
{"material": "amorphous SiO₂/largely crystalline HfO₂ with an oxide layer of 50% Be and 50% Ti", "family": "dipole layers between amorphous silica and largely crystalline hafnia", "design": {"dopant": "Ti", "codopant": "Be", "share": 50}, "added_cations_1e14_per_cm2": {"Be": 3.63, "Ti": 3.63}, "method": "Learned potentials made this structure. NEP89 quenched the two films, and PET-MAD relaxed them, and then, with every mass set to 25 u, melted the middle of the stack at 5000 K, held it at 3200 K for 4.5 ps, cooled it to 1400 K in 9 ps and then to 100 K, and relaxed it. r²SCAN at 500 eV (PAW, Γ point, dipole correction) then relaxed it for up to 12 steps, towards 0.12 eV/Å. Atoms tagged 0 stayed where the potentials put them, and those tagged 2 moved as one body. The undoped stacks' and crystalline oxides' values were calculated beforehand in the DFT code, with the same PAW files. A threshold shift is the vacuum step of a blank, which is the same stack with a layer of HfO₂, less this stack's.", "check_against_measurements": "This method missed its check: for six elements, differences between mean shifts were 0.32 V off, where 0.25 was allowed and predicting no change gives 0.44. That supports a large change's direction, and not its size. The other quantities are unchecked. No measured shift was compared for Be. Measured with Ti alone, in other stacks: about +0.25 V for 1 nm of its oxide (Maeng et al., Applied Physics Letters 96, 082905, 2010).", "limits": "There is no silicon channel, gate metal or fixed charge, and the layer was put at the interface by hand. The potentials have no explicit long-range electrostatics. PET-MAD's energies favour large dipoles more than r²SCAN's do, so it probably exaggerates differences between layers. The slab's free faces can set its gap. The melt's height is fixed by an assumed volume for each oxide, which the added thickness mostly repeats.", "note": "This is one small glass. Its step scatters from glass to glass by 0.6 to 1.2 V, depending on the layer, so only the mean of many is a prediction. A state's shares are as the DFT code divides it among the atoms, and another division would give other shares.", "zero_of_the_shifts": "The blank only adds HfO₂ to HfO₂, which should shift nothing, yet its vacuum step lies 0.26 ± 0.05 V from that of the stack with no layer, for an unknown cause. So the zero of these shifts is unsure by about that much, and those from the blank were mostly more negative than the measured ones.", "threshold_shift_of_all_cells_V": {"mean": 0.081, "standard_error": 0.068, "cells": 128, "mean_from_the_stack_with_no_layer": 0.345}, "r2SCAN": {"vacuum_step_hafnia_less_silica_eV": -1.114, "slab_gap_eV": 2.968, "highest_filled_state_shares": {"O": 0.96, "Si": 0.0, "Hf": 0.04, "Ti": 0.0, "Be": 0.0}, "lowest_empty_state_shares": {"O": 0.18, "Si": 0.0, "Hf": 0.03, "Ti": 0.78, "Be": 0.0}, "threshold_shift_V": -0.504, "largest_force_left_eV_per_angstrom": 0.09, "dopants": {"Be": {"effective_coordination_number": 3.09, "oxygen_bond_angstrom": 1.57, "share_of_its_oxygens_on_Si": 0.25, "share_of_its_oxygens_on_Hf": 0.75}, "Ti": {"effective_coordination_number": 4.41, "oxygen_bond_angstrom": 1.869, "share_of_its_oxygens_on_Si": 0.29, "share_of_its_oxygens_on_Hf": 0.57}}, "Si_O_Si_bridges": 42, "oxygens_on_one_Si": 12, "O_O_bonds": 0}, "structure_from_the_learned_potentials": {"cell_angstrom": [10.5, 10.5, 29.0], "elements": "O O O O O O Si Si O Si Si O Si Si O O O Si O O O O O Si O Si O O O O O O Si O O Si Si Si O Si O O O O Si O O O Si O O Si Si Si O Si O O O Si O Si O O O Si O O O Si O O O Hf O Hf O O Hf O O O O O Hf Hf O O O O O O Hf O Hf O O O O Hf O O O O O O Hf Hf Hf Hf O O Hf O O O Hf Hf O O O Hf O O O Hf Hf Hf O Hf O O O Hf Hf O O Hf O O O O O Hf Ti Ti Be O O Be O O Be O Ti O O O O Ti O O O Be", "tags": "01001011010111000000111110000110010111011001010100001110001000111111111121122112221212221211211211112221111212112222212221212222212112111211211111111111111111111111", "positions_angstrom": [[6.141, 8.973, 7.738], [4.319, 3.704, 15.647], [9.391, 1.949, 9.497], [10.166, 5.298, 6.691], [1.099, 7.722, 10.222], [6.963, 2.756, 8.85], [8.308, 3.199, 9.643], [0.788, 9.471, 13.568], [1.742, 6.793, 5.919], [4.369, 8.657, 10.869], [8.683, 5.002, 7.298], [8.907, 0.444, 11.649], [6.023, 3.379, 11.681], [1.336, 0.816, 16.808], [5.403, 3.307, 6.892], [3.148, 7.397, 8.096], [1.824, 9.548, 8.421], [3.17, 6.574, 6.692], [3.683, 3.306, 8.87], [4.172, 9.455, 9.487], [5.707, 9.006, 11.708], [6.032, 3.06, 13.253], [9.473, 6.779, 11.288], [3.451, 2.661, 10.335], [4.421, 7.072, 10.595], [0.199, 6.823, 6.442], [8.494, 9.266, 7.014], [4.538, 7.1, 5.963], [6.724, 8.22, 5.442], [2.784, 1.196, 10.662], [1.907, 3.338, 13.289], [7.877, 6.436, 7.076], [0.592, 8.653, 9.008], [2.341, 3.718, 10.852], [10.077, 9.801, 9.491], [9.031, 0.417, 10.018], [0.545, 7.062, 11.579], [6.387, 8.83, 13.161], [7.638, 0.006, 9.252], [8.034, 6.444, 11.892], [7.233, 10.136, 13.473], [3.407, 5.007, 6.943], [8.854, 4.558, 8.871], [1.404, 5.781, 12.044], [5.357, 8.448, 6.381], [5.324, 4.825, 11.443], [4.016, 9.436, 6.723], [3.822, 0.682, 13.168], [8.147, 7.855, 6.232], [7.968, 3.675, 6.612], [6.979, 1.038, 6.904], [7.304, 10.127, 7.725], [2.785, 0.27, 11.993], [5.519, 5.932, 10.292], [4.661, 4.122, 18.31], [4.506, 4.257, 7.859], [0.11, 7.644, 7.844], [5.345, 5.358, 8.772], [7.483, 7.579, 13.012], [3.329, 9.028, 8.171], [9.567, 7.525, 5.464], [6.842, 2.643, 7.24], [7.576, 3.36, 11.116], [9.799, 9.924, 14.001], [3.106, 9.186, 11.726], [8.663, 0.353, 13.279], [4.936, 2.416, 10.972], [1.303, 0.237, 12.666], [7.039, 6.446, 10.614], [1.296, 4.152, 11.988], [0.621, 8.114, 12.764], [10.229, 3.821, 11.938], [10.349, 3.657, 23.556], [1.42, 9.528, 19.323], [6.912, 5.157, 19.928], [10.347, 10.347, 22.03], [5.098, 9.229, 21.743], [7.275, 2.687, 19.428], [5.208, 9.759, 19.108], [5.097, 6.507, 21.544], [5.098, 3.977, 21.734], [6.846, 3.658, 23.553], [3.299, 5.666, 19.978], [8.597, 9.232, 21.738], [2.106, 7.984, 16.512], [6.847, 5.096, 22.024], [10.35, 6.463, 23.496], [10.345, 1.214, 23.507], [3.306, 2.641, 20.119], [1.596, 9.227, 21.739], [10.457, 5.0, 19.872], [3.351, 10.111, 19.904], [1.597, 7.755, 23.128], [0.147, 1.492, 15.922], [10.164, 5.238, 16.254], [8.598, 3.982, 21.742], [7.991, 1.059, 17.251], [1.569, 1.388, 18.298], [10.2, 10.47, 19.883], [4.006, 10.438, 14.979], [5.105, 1.256, 21.546], [8.597, 6.509, 21.541], [3.344, 8.903, 23.558], [1.681, 4.245, 15.868], [6.934, 10.337, 19.931], [5.595, 1.051, 15.585], [5.189, 5.969, 19.332], [1.597, 2.508, 23.132], [5.496, 7.765, 16.486], [5.097, 7.756, 23.13], [2.55, 1.22, 15.768], [2.508, 7.971, 18.474], [10.35, 5.094, 22.024], [3.348, 6.46, 23.5], [1.602, 6.504, 21.542], [10.346, 8.904, 23.555], [3.347, 10.341, 22.03], [8.559, 1.053, 19.382], [6.847, 6.464, 23.499], [6.848, 8.905, 23.556], [8.598, 1.262, 21.547], [1.448, 2.953, 19.593], [1.599, 3.975, 21.738], [5.093, 7.851, 18.758], [3.349, 3.654, 23.555], [3.348, 5.093, 22.025], [8.597, 7.759, 23.126], [5.099, 2.51, 23.129], [3.35, 1.212, 23.499], [5.144, 2.581, 19.516], [1.594, 1.255, 21.549], [5.262, 1.112, 18.191], [3.568, 6.413, 16.437], [6.848, 10.347, 22.031], [8.659, 4.246, 19.122], [1.984, 4.329, 18.268], [1.088, 9.74, 17.206], [8.598, 2.509, 23.133], [7.044, 6.789, 15.485], [9.878, 2.58, 19.596], [6.852, 1.215, 23.507], [9.476, 3.439, 17.24], [0.853, 6.542, 17.203], [1.449, 6.375, 19.308], [5.787, 2.855, 15.02], [8.742, 2.256, 16.016], [7.333, 5.928, 16.764], [6.282, 9.474, 17.239], [7.237, 3.429, 15.868], [8.119, 6.566, 14.375], [9.545, 6.458, 14.937], [3.83, 9.082, 16.481], [9.355, 4.185, 13.143], [8.194, 5.291, 13.044], [1.182, 2.896, 14.847], [10.009, 3.753, 14.607], [5.309, 8.711, 14.392], [8.606, 5.644, 17.569], [6.016, 6.054, 17.474], [3.372, 4.618, 16.906], [1.901, 9.165, 14.73], [0.353, 7.945, 19.714], [8.532, 1.68, 14.18], [6.388, 0.546, 16.993]]}, "structure_after_r2SCAN": {"cell_angstrom": [10.5, 10.5, 29.0], "elements": "O O O O O O Si Si O Si Si O Si Si O O O Si O O O O O Si O Si O O O O O O Si O O Si Si Si O Si O O O O Si O O O Si O O Si Si Si O Si O O O Si O Si O O O Si O O O Si O O O Hf O Hf O O Hf O O O O O Hf Hf O O O O O O Hf O Hf O O O O Hf O O O O O O Hf Hf Hf Hf O O Hf O O O Hf Hf O O O Hf O O O Hf Hf Hf O Hf O O O Hf Hf O O Hf O O O O O Hf Ti Ti Be O O Be O O Be O Ti O O O O Ti O O O Be", "tags": "01001011010111000000111110000110010111011001010100001110001000111111111121122112221212221211211211112221111212112222212221212222212112111211211111111111111111111111", "positions_angstrom": [[6.141, 8.973, 7.738], [4.191, 4.184, 15.544], [9.391, 1.949, 9.497], [10.166, 5.298, 6.691], [1.059, 7.761, 10.262], [6.963, 2.756, 8.85], [8.31, 3.192, 9.647], [0.77, 9.608, 13.488], [1.742, 6.793, 5.919], [4.369, 8.688, 10.88], [8.683, 5.002, 7.298], [8.875, 0.484, 11.627], [5.994, 3.377, 11.623], [1.291, 1.267, 16.796], [5.403, 3.307, 6.892], [3.148, 7.397, 8.096], [1.824, 9.548, 8.421], [3.17, 6.574, 6.692], [3.683, 3.306, 8.87], [4.172, 9.455, 9.487], [5.7, 9.105, 11.704], [5.938, 3.096, 13.199], [9.391, 7.064, 11.456], [3.424, 2.658, 10.308], [4.414, 7.103, 10.616], [0.199, 6.823, 6.442], [8.494, 9.266, 7.014], [4.538, 7.1, 5.963], [6.724, 8.22, 5.442], [2.746, 1.185, 10.495], [1.869, 3.474, 13.291], [7.877, 6.436, 7.076], [0.592, 8.653, 9.008], [2.314, 3.701, 10.852], [10.077, 9.801, 9.491], [9.033, 0.422, 10.01], [0.498, 7.154, 11.645], [6.319, 9.039, 13.184], [7.638, 0.006, 9.252], [7.968, 6.54, 11.991], [7.22, 10.313, 13.489], [3.407, 5.007, 6.943], [8.854, 4.558, 8.871], [1.279, 5.795, 11.998], [5.357, 8.448, 6.381], [5.308, 4.824, 11.384], [4.016, 9.436, 6.723], [3.652, 0.889, 13.029], [8.147, 7.855, 6.232], [7.968, 3.675, 6.612], [6.979, 1.038, 6.904], [7.304, 10.127, 7.725], [2.704, 0.314, 11.854], [5.52, 5.973, 10.287], [4.665, 4.736, 18.184], [4.506, 4.257, 7.859], [0.11, 7.644, 7.844], [5.345, 5.358, 8.772], [7.379, 7.707, 13.148], [3.329, 9.028, 8.171], [9.567, 7.525, 5.464], [6.842, 2.643, 7.24], [7.548, 3.296, 11.1], [9.772, 10.018, 13.946], [3.11, 9.236, 11.723], [8.66, 0.516, 13.254], [4.906, 2.396, 10.94], [1.184, 0.256, 12.415], [6.994, 6.571, 10.678], [1.232, 4.17, 11.938], [0.777, 8.133, 12.881], [10.188, 3.764, 11.885], [10.331, 4.251, 23.472], [1.386, 10.039, 19.274], [6.86, 5.708, 19.841], [10.329, 10.942, 21.947], [5.08, 9.823, 21.66], [7.273, 3.245, 19.363], [5.171, 10.378, 19.089], [5.079, 7.101, 21.46], [5.08, 4.572, 21.65], [6.828, 4.252, 23.47], [3.279, 6.214, 19.886], [8.579, 9.827, 21.654], [2.095, 8.444, 16.483], [6.83, 5.69, 21.94], [10.332, 7.058, 23.412], [10.327, 1.808, 23.424], [3.325, 3.242, 20.072], [1.579, 9.822, 21.655], [10.437, 5.548, 19.808], [3.306, 10.678, 19.841], [1.579, 8.349, 23.044], [0.07, 1.961, 15.999], [10.137, 5.673, 16.158], [8.58, 4.576, 21.658], [7.916, 1.598, 17.18], [1.6, 1.853, 18.263], [10.182, 11.03, 19.798], [3.882, 10.853, 14.892], [5.087, 1.85, 21.463], [8.58, 7.104, 21.458], [3.327, 9.498, 23.474], [1.603, 4.762, 15.76], [6.924, 10.925, 19.865], [5.446, 1.489, 15.54], [5.159, 6.571, 19.24], [1.58, 3.102, 23.049], [5.487, 8.405, 16.512], [5.079, 8.351, 23.047], [2.448, 1.668, 15.688], [2.482, 8.483, 18.436], [10.332, 5.688, 21.941], [3.33, 7.055, 23.416], [1.584, 7.099, 21.458], [10.328, 9.499, 23.471], [3.33, 10.936, 21.946], [8.541, 1.613, 19.284], [6.829, 7.058, 23.415], [6.83, 9.5, 23.473], [8.581, 1.856, 21.463], [1.454, 3.436, 19.544], [1.582, 4.569, 21.654], [5.05, 8.46, 18.735], [3.331, 4.249, 23.471], [3.331, 5.688, 21.941], [8.579, 8.354, 23.042], [5.081, 3.104, 23.045], [3.332, 1.807, 23.415], [5.157, 3.232, 19.446], [1.576, 1.849, 21.466], [5.21, 1.743, 18.158], [3.598, 6.927, 16.431], [6.83, 10.942, 21.948], [8.646, 4.806, 19.057], [1.963, 4.788, 18.186], [1.042, 10.197, 17.151], [8.58, 3.104, 23.049], [7.354, 7.936, 15.76], [9.868, 3.135, 19.476], [6.834, 1.809, 23.423], [9.305, 3.988, 17.134], [0.858, 6.996, 17.105], [1.408, 6.904, 19.236], [5.636, 3.251, 14.944], [8.673, 2.716, 15.882], [7.546, 6.927, 16.946], [6.207, 10.108, 17.261], [7.155, 3.787, 15.654], [8.216, 7.548, 14.583], [9.512, 6.854, 14.806], [3.771, 9.631, 16.478], [9.263, 4.222, 13.04], [8.106, 5.221, 12.853], [1.145, 3.286, 14.88], [9.942, 4.066, 14.573], [5.198, 9.04, 14.383], [8.74, 6.288, 17.594], [6.128, 6.702, 17.418], [3.32, 5.132, 16.832], [1.904, 9.56, 14.672], [0.305, 8.464, 19.644], [8.613, 1.89, 14.086], [6.293, 1.14, 16.961]]}, "run_times": ["melt and quench of 2 cells with the learned potential PET-MAD, 64 runs (164 atoms): 2,217 to 6,527 s each on 4 vCPUs (AMD EPYC, Intel Xeon).", "r²SCAN relaxation, 128 runs (164 atoms): 104 to 839 s each on 16 vCPUs (AMD EPYC, Intel Xeon).", "HSE06 single point, 4 runs (164 atoms): 380 to 562 s each on 16 vCPUs (AMD EPYC)."]}